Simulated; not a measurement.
{"formula": "YZnSn2", "space_group": "P4/nmm", "property": "dilute substitutional solute", "of": {"solute": "Si"}, "method": {"name": "r²SCAN supercell, relaxed in a fixed cell and corrected for its strain", "program": "dft", "known_error": "In pure non-magnetic metals, plain r²SCAN missed 22 measured heats of solution by 0.13 eV on average and up to 0.5, 32 changes of volume by 0.6 Å³ and up to 3.8, with transition metals' the worst, and 18 bindings with a vacancy by 0.07 eV and up to 0.2, and all three heats at saturation were 0.3 to 0.7 eV too high; no compound was checked."}, "notes": ["One atom of Si took the place of one of Sn or Zn or Y in a supercell of 48 atoms that repeats every 9.7 Å, and the atoms were relaxed in the fixed cell. Each of four unlike sites was calculated.", "An element's sites are numbered in the order in which the structure lists them.", "The values leave out spin–orbit coupling.", "The remaining notes are on the crystal's structure and ground state.", "r²SCAN puts grey tin, the reference for Sn, about 0.1 eV per atom too far below white tin, the metal (against the real difference in Mehl et al., arXiv:2010.07168). So a metal's formation energy can be about 0.1 eV too high for each Sn atom, as our fit to measured intermetallics also finds, with a wide scatter. That changes its energy above the hull only where elemental Sn is a competing phase."], "values": {"replaces": "Sn", "site": ["Sn", "2c", 0.25, 0.25, 0.8224], "heat_of_solution_from_its_element_eV": 0.16, "chemical_potential_of_the_replaced_atom_for_that_heat_from_its_element_eV": 0.0, "heat_of_solution_at_saturation_eV": 0.29, "change_of_volume_Å3_per_solute_atom": -8.9}, "structure": {"origin_choice": 2, "cell": {"a": 4.334, "c": 9.9}, "sites": [["Y", "2c", 0.25, 0.25, 0.2497], ["Zn", "2a", 0.75, 0.25, 0], ["Sn", "2b", 0.75, 0.25, 0.5], ["Sn", "2c", 0.25, 0.25, 0.8224]], "relaxed_in": "r²SCAN", "starting_structure": "a calculated one from the Materials Project"}, "ground_state": {"method": "r²SCAN", "program": "dft", "energy_above_hull_meV_per_atom": 32, "magnetic_order": "none"}, "notes_on_the_results": {"notes": ["Its heat of solution on Sn2 is 0.16 eV, counted from Si (space group Fd-3m). By these energies the host lies above a mixture of other phases, and so can't grow in equilibrium. The conditions that those would set stand in for its growth, and of them the one that favours the solute most is taken, with a chemical potential, counted from the element at 0 K, of 0.00 eV for Sn, in equilibrium with elemental Sn. The heat would be 0.67 eV on Sn1, 0.85 eV on Zn and 1.91 eV on Y, in the growth that favours each. So those differences needn't be site preferences. The Si prefers the site of Sn2 to that of Zn by 0.68 eV where the host is grown poorest in Sn or Zn, and the site of Sn2 to that of Zn by 0.73 eV where it is poorest in Y. At saturation the heat on Sn2 is 0.29 eV, with chemical potentials, counted from the elements at 0 K, of −0.13 eV for Si and 0.00 eV for Sn, in equilibrium with solid YZnSn from the Materials Project and solid YZnSi (structure by analogy). That heat depends on how stable solid YZnSi really is, for which only a predicted structure was used. The higher the heat at saturation, the less dissolves. The host lies 32 meV per atom above its competing phases of other formulas, and is taken as level with them for the chemical potentials, which is a convention: setting them by the host and some of those phases could move a heat by many times that much.", "With the Si on Sn2, relaxing moves the nearest atoms: 4 Zn by 0.21 Å inwards; 4 Y by 0.09 Å inwards. The Si stays on the site, and as nearest neighbours has 4 Zn at 2.59 Å and 4 Y at 3.05 Å. By the cell's stress and the host's bulk modulus, each atom of Si would shrink the crystal by 8.9 Å³, or 38% of a mean atom's volume. For the fixed cell's strain, 0.01 eV has been taken off its energy there. The solute is set against the supercell relaxed without it, which lies 0.02 eV above the undistorted crystal. This state has no moments, and no run started with one on the solute.", "On Sn1 the Si would change the volume by −9.3 Å³, and has 4 Sn at 2.92 to 2.98 Å and 4 Y at 3.14 to 3.25 Å. On Zn it would change the volume by −0.4 Å³, and has 4 Zn at 2.62 to 3.49 Å, 4 Sn at 2.81 to 2.97 Å and 4 Y at 3.11 to 3.49 Å. On Y it would change the volume by +1.7 Å³, ends 1.09 Å off the site, and has 5 Sn at 2.62 to 3.12 Å.", "No site between the atoms was calculated. Each cell was relaxed again after the Si had been pushed 0.3 Å off its place, so that no symmetry could hold it. That gained no more than 0.02 eV. A lower form may still have been missed. Zero-point motion and the entropy of vibrations are left out."]}, "run_times": {"this_property": ["Choice of a supercell: 2 s on 16 vCPUs (AMD EPYC).", "r²SCAN single point, 11 runs: from 23 s (8 atoms, 864 k-points) to 6.2 min (48 atoms, 144 k-points) on 16 vCPUs, summing to 33 min.", "r²SCAN relaxation in a fixed cell, 12 runs (48 atoms, 18 k-points): from 62 s (6 steps) to 2.1 min (9 steps) on 16 vCPUs, summing to 17 min.", "Together these used 13 vCPU-hours.", "Its runs, timed or not, include those on the perfect crystal, but not any shared ones behind its elements' energies and its competing phases."]}}